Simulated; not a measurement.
{"formula": "HfZrAu2Ga2", "space_group": "P-6m2", "property": "surface energy and work function", "of": {"face": "(1 0 -1 1)", "terminations": ["half a plane of Au, with Ga at 1.36 Å beneath it as cut", "half a plane of Au, with Zr at 0.14 Å beneath it as cut"]}, "method": {"name": "r²SCAN on a slab", "program": "dft", "known_error": "In our r²SCAN tests, work functions were 0.2 eV too low on average and up to 0.7 (37 faces of 16 crystals), and five elements' mean surface energies within 21% of measurement; compounds' are untested."}, "notes": ["The surface stress is rough: in our test on one face of a metal, it went from 0.8 to 1.9 N/m with the mesh and the thickness.", "The cut leaves half of one plane on each side, and a face that ends in a whole plane can have very different values.", "The cut breaks 10.4 Zr–Au (3.19 Å), 8.9 Hf–Ga (3.18 Å), 7.4 Au–Ga (2.56 Å), 7.4 Hf–Au (2.87 Å), 6.0 Zr–Ga (2.88 Å), 3.0 Hf–Zr (3.40 Å) and 1.5 Au–Au (2.84 Å) bonds per nm², for the two new faces together.", "The slab's two sides differ, so its energy and stress are their means, and any pair of numbers is in the order of the terminations.", "The slab is bare and stoichiometric. A learned potential (PET-OMat) chose its cut and starting positions, from which r²SCAN relaxed it, with its middle held. A reconstruction may have been missed, and no other thickness was tried.", "The values leave out spin–orbit coupling."], "structure": {"cell": {"a": 4.322, "c": 6.802}, "sites": [["Hf", "1a", 0, 0, 0], ["Zr", "1b", 0, 0, 0.5], ["Au", "2h", "1/3", "2/3", 0.2085], ["Ga", "2i", "2/3", "1/3", 0.2898]], "relaxed_in": "r²SCAN", "starting_structure": "a calculated one, made by putting other elements into a structure from the Materials Project or the Crystallography Open Database and relaxing it with the learned potential PET-OMat", "slab": {"atoms": 60, "thickness_A": 16.4, "surface_cell": {"a": 8.06, "b": 8.64, "gamma": 105.6}}}, "values": {"mean_surface_energy_J_per_m2": 1.81, "work_function_eV": [4.1, 4.03], "mean_tensile_surface_stress_averaged_over_directions_N_per_m": 0.9, "outer_atoms_move_out_from_slab_middle_A": [{"Au": -0.34}, {"Au": -0.24}]}, "ground_state": {"method": "r²SCAN", "program": "dft", "energy_above_hull_meV_per_atom": 0, "magnetic_order": "none"}, "notes_on_the_results": {"notes": ["Another cut of this face gives 1.81 J/m², as the mean of its two sides."]}, "run_times": {"this_property": ["The learned potential PET-OMat, first guess at the structure, which DFT may not use (6 atoms): 9 s on 4 vCPUs (AMD EPYC).", "The learned potential PET-OMat, screening and relaxations of candidate slabs, 4 runs (at most 112 atoms): from 24 s (1 face) to 2.5 min (12 faces) on 16 vCPUs, summing to 4.7 min.", "r²SCAN relaxation in a fixed cell, 6 runs (cell with vacuum): from 9 s (12 atoms, 81 k-points, 5 steps) to 8.3 min (60 atoms, 25 k-points, 7 steps) on 16 vCPUs, summing to 17 min.", "r²SCAN single point, 4 runs: from 32 s (6 atoms, 1,690 k-points) to 3.2 min (6 atoms, 1,820 k-points) on 4 vCPUs (Intel Xeon), summing to 6.5 min.", "r²SCAN single point, 8 runs: from 41 s (12 atoms, 1,040 k-points) to 6.5 min (60 atoms, 49 k-points, cell with vacuum) on 16 vCPUs, summing to 16 min.", "Together these used 10 vCPU-hours.", "These runs were for 6 cuts of its faces together."]}}